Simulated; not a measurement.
{"formula": "CsDyCdSe3", "space_group": "Cmcm", "property": "relaxed structure and ground state", "method": {"name": "r²SCAN0", "program": "our DFT code", "in_general": "The crystal is relaxed with density functional theory in our DFT code, a plane-wave PAW code, using r²SCAN0, a hybrid of r²SCAN with a quarter of exact exchange, with spin. DFT starts from a learned potential's guess (PET-MAD or PET-OMat) where that lies near the starting structure, and from the starting structure too where the guess goes far. A few collinear magnetic orders are tried wherever a moment survives, and the relaxation keeps the starting symmetry unless such an order lowers it. All this is at 0 K, for perfectly ordered crystals, without zero-point energy, spin–orbit coupling, a Hubbard U or long-range dispersion forces. Here r²SCAN relaxes each crystal first and searches its magnetic orders. r²SCAN0 then relaxes it again on a coarser k-mesh, and its energy is corrected to the usual mesh by the change that r²SCAN shows between the two. In HSE06, where we tested it, that leaves an error of about 2 meV per atom in an insulator, and up to 20 in a metal. Where both functionals give a crystal no moments and a gap of over 0.15 eV, and r²SCAN shows that the coarser mesh displaces its structure, that is corrected in the same way.", "caveats": ["Holding 4f in the core can leave false steps in formation energy against La and Lu, which keep it in the valence. We haven't measured them in r²SCAN0. A frozen 4f shell overstates the lanthanides' contraction. In our r²SCAN tests against measured cells, insulators' volumes were typically 2% too large with Pr or Nd and 1 to 2% too small with Dy to Tm, against 0.5% too large with Y, La or Lu.", "Our PAW files hold the 4f electrons of Dy in the core, as those of a trivalent ion, so its 4f moments and levels are left out unless a method treats that shell by name."]}, "notes": ["Dy is calculated as trivalent, with its 4f electrons held in the core, so their moment and levels are left out. Its PAW file is pslibrary's, regenerated by Quantum ESPRESSO 7.5's atomic code with an added f projector that was set by agreement with VASP.", "Holding 4f in the core can leave false steps in formation energy against La and Lu, which keep it in the valence. We haven't measured them in r²SCAN0. A frozen 4f shell overstates the lanthanides' contraction. In our r²SCAN tests against measured cells, insulators' volumes were typically 2% too large with Pr or Nd and 1 to 2% too small with Dy to Tm, against 0.5% too large with Y, La or Lu."], "values": {"volume_Å3_per_atom": 31.84, "density_g_per_cm3": 5.6, "formation_energy_eV_per_atom": -1.708, "band_gap_eV": 4.09, "least_direct_gap_eV": 4.09, "magnetic_order_without_4f_moments": "none"}, "structure": {"cell": {"a": 4.262, "b": 16.104, "c": 11.133}, "sites": [["Cs", "4c", 0, 0.2576, 0.25], ["Dy", "4a", 0, 0, 0], ["Cd", "4c", 0, 0.5415, 0.25], ["Se", "4c", 0, 0.9421, 0.25], ["Se", "8f", 0, 0.3824, 0.5455]], "relaxed_in": "r²SCAN0", "starting_structure": "a measured one from the Crystallography Open Database", "before_relaxation": {"space_group": "Cmcm", "cell": {"a": 4.242, "b": 15.827, "c": 11.083}, "sites": [["Cs", "4c", 0, 0.2574, 0.25], ["Dy", "4a", 0, 0, 0], ["Cd", "4c", 0, 0.5417, 0.25], ["Se", "4c", 0, 0.9402, 0.25], ["Se", "8f", 0, 0.3798, 0.5453]]}}, "measured": ["Measured at 153 K: a = 4.242 Å, b = 15.827 Å and c = 11.083 Å (Mitchell et al., Inorganic Chemistry, 2003; COD 4313794). The relaxed volume is 2.7% larger. In the measured cell, the relaxed fractional coordinates put every atom within 0.05 Å of its measured place."], "notes_on_the_results": {"notes": ["Relaxed CsDyCdSe₃: space group Cmcm, 12 atoms in the primitive cell, 31.84 Å³ per atom, 5.60 g/cm³", "Neighbours: Cs has 8 Se (2 at 3.66, 4 at 3.85 and 2 at 3.86 Å). Dy has 6 Se (4 at 2.90 and 2 at 2.94 Å) [DySe₆ octahedron, angles 85 to 95°]. Cd has 4 Se (2 at 2.59 and 2 at 2.66 Å) [CdSe₄ tetrahedron, angles 106 to 123°]. Se1 has 2 Cd at 2.66 Å (106° apart), 2 Dy at 2.94 Å and 2 Cs at 3.66 Å. Se2 has 1 Cd at 2.59 Å, 2 Dy at 2.90 Å and 3 Cs (2 at 3.85 and 1 at 3.86 Å). The shortest Dy–Cd distance is 3.57 Å.", "Formation energy: −1.708 eV per atom, from bcc Cs (space group Im-3m), hcp Dy (space group P6_3/mmc, with weak ferromagnetic 5d moments in r²SCAN0), hcp Cd (space group P6_3/mmc) and trigonal Se (space group P3_121).", "Magnetism: no moments. Dy's 4f moment is left out, since its 4f electrons are held in the core.", "r²SCAN had relaxed the crystal to 31.97 Å³ per atom.", "Band gap (r²SCAN0): 4.09 eV, direct, at Γ. On this structure r²SCAN's gap is 2.70 eV, and direct."]}, "run_times": {"this_calculation": ["Our DFT code, r²SCAN single point, 4 runs (12 atoms): from 10 s (20 k-points) to 32 s (24 k-points, spin-polarised) on 4 vCPUs (AMD EPYC), summing to 77 s.", "Our DFT code, r²SCAN relaxation (12 atoms, 24 k-points, 5 steps): 25 s on 4 vCPUs (AMD EPYC).", "Our DFT code, r²SCAN0 relaxation (12 atoms, 20 k-points, 4 steps): 3.4 min on 16 vCPUs (AMD EPYC).", "Our DFT code, r²SCAN single point with band energies (12 atoms, 24 k-points, bands at 49 k-points): 6 s on 16 vCPUs (AMD EPYC).", "Our DFT code, r²SCAN single point with band energies (12 atoms, 24 k-points, bands at 8 k-points): 10 s on 4 vCPUs (AMD EPYC).", "Our DFT code, r²SCAN0 single point with band energies (12 atoms, 24 k-points, bands at 1 k-point): 2.0 min on 16 vCPUs (Intel Xeon).", "Together these used 95 vCPU-minutes."]}}